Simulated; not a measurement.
{"formula": "PdIrTeO6", "space_group": "P-31c", "property": "vacancy", "of": {"defect": "Ir vacancy", "ends_as": "Pd on Ir's site beside a vacancy of Pd", "charge": 0}, "method": {"name": "r²SCAN supercell, relaxed in a fixed cell", "program": "dft", "known_error": "In 25 pure metals the vacancy's energy was 0.3 eV from the measured one on average and up to 1.1 eV off; no alloy or metallic compound was checked, and of magnetic compounds only two oxides, whose O vacancies were 0.3 and 0.9 eV too high."}, "notes": ["It is in a ferrimagnetic supercell of 72 atoms that repeats every 10.4 Å.", "In the compound the chemical potential of Ir is at most its element's, and wherever it is lower, the vacancy costs less by as much.", "The values leave out spin–orbit coupling.", "The remaining notes are on the crystal's structure and ground state.", "Without a U, r²SCAN can turn an insulating oxide or halide with moments into a metal.", "r²SCAN can give a metal moments that are too large, or that the real one lacks, and can choose the wrong order."], "values": {"formation_energy_with_its_atom_put_in_its_element_eV": 2.34, "the_same_with_no_atom_moved_eV": 6.3, "element_as": "fcc Ir (space group Fm-3m)", "change_of_net_moment_muB": -3.0}, "structure": {"cell": {"a": 5.199, "c": 9.028}, "sites": [["Pd", "2b", 0, 0, 0], ["Ir", "2c", "1/3", "2/3", 0.25], ["Te", "2d", "2/3", "1/3", 0.25], ["O", "12i", -0.0039, 0.3583, 0.1322]], "relaxed_in": "r²SCAN", "starting_structure": "a calculated one from the Alexandria database"}, "ground_state": {"method": "r²SCAN", "program": "dft", "energy_above_hull_meV_per_atom": 86, "magnetic_order": "ferrimagnetic"}, "notes_on_the_results": {"notes": ["Relaxing moves the nearest atoms: 6 O by 0.01 Å outwards on average. One Pd atom moves into the empty site and leaves its own, so the defect is an antisite beside a vacancy of Pd. The distances that shorten by 0.4 Å or more, to under 3.6 Å, are 2 O–Pd from 4.71 to 2.00 Å, 1 O–Pd from 3.81 to 2.01 Å, 1 O–Pd from 3.53 to 2.01 Å, 1 O–Pd from 5.66 to 2.02 Å, 2 Pd–Te from 3.76 to 2.96 Å and 1 Pd–Te from 6.41 to 2.98 Å.", "A learned potential (PET-OMat) gave DFT its first guess, and found no other low minimum by pushing the atoms around this vacancy. The potential also relaxed nearby atoms of other elements into the empty site. Only its lowest result was a further starting structure for DFT, with one Pd moved in from 3.8 Å away. That led to the lowest form. No run began with a new bond between the anions around the site that the Pd left, which might lower the form with the moved Pd. A form with the site still empty could persist behind a barrier, which wasn't calculated. Such a search can miss a still lower form. Also relaxed: the same site from its first guess, 1.42 eV higher (its largest move is Te's 0.27 Å)."]}, "run_times": {"this_property": ["The learned potential PET-OMat, relaxations of a supercell with a vacancy (71 atoms, 1 defect position): 74 s on 16 vCPUs (AMD EPYC).", "r²SCAN relaxation in a fixed cell (71 atoms, 3×3×3 k-mesh, spin-polarised, 6 steps): 2.4 min on 16 vCPUs (AMD EPYC).", "r²SCAN single point, 4 runs (spin-polarised): from 10 s (18 atoms, 108 k-points) to 8.0 min (71 atoms, 6×6×6 k-mesh) on 16 vCPUs (AMD EPYC), summing to 10 min.", "r²SCAN relaxation in a fixed cell, 2 runs (3×3×3 k-mesh, spin-polarised): 2.8 min (71 atoms, 7 steps) and 3.3 min (72 atoms, 6 steps) on 16 vCPUs (Intel Xeon).", "r²SCAN single point, 2 runs (71 atoms, 3×3×3 k-mesh, spin-polarised): 2.8 to 8.9 min each on 16 vCPUs (Intel Xeon).", "r²SCAN single point (71 atoms, 6×6×6 k-mesh, spin-polarised): 22 min on 32 vCPUs (Intel Xeon).", "Together these used 20 vCPU-hours.", "Its runs, timed or not, include those on the perfect crystal, but not any shared ones behind its element's energy.", "Besides those, the learned potential PET-OMat, relaxations with an atom of another element moved into the empty site: 14 min on 16 vCPUs (AMD EPYC), for 64 vacancies at once."]}}